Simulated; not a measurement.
{"material": "amorphous SiO₂/largely crystalline HfO₂ with an oxide layer of 75% Pm and 25% Mg", "family": "dipole layers between amorphous silica and largely crystalline hafnia", "design": {"dopant": "Pm", "codopant": "Mg", "share": 25}, "added_cations_1e14_per_cm2": {"Mg": 1.81, "Pm": 5.44}, "method": "Learned potentials made this structure. NEP89 quenched the two films, and PET-MAD relaxed them, and then, with every mass set to 25 u, melted the middle of the stack at 5000 K, held it at 3200 K for 4.5 ps, cooled it to 1400 K in 9 ps and then to 100 K, and relaxed it. r²SCAN in our DFT code at 500 eV (PAW, Γ point, dipole correction) then relaxed it for up to 12 steps, towards 0.12 eV/Å. Atoms tagged 0 stayed where the potentials put them, and those tagged 2 moved as one body. The undoped stacks' and crystalline oxides' values were calculated beforehand in our DFT code, with the same PAW files. A threshold shift is the vacuum step of a blank, which is the same stack with a layer of HfO₂, less this stack's. The learned potential is poor for open 4f shells, so it melted La in place of Pm, and only the DFT relaxation tells the two apart. There Pm is trivalent, with its 4f electrons held in the core, so their levels are left out of the gap.", "check_against_measurements": "This method missed its check: for six elements, differences between mean shifts were 0.32 V off, where 0.25 was allowed and predicting no change gives 0.44. That supports a large change's direction, and not its size. The other quantities are unchecked. No measured shift was compared for Pm.", "limits": "There is no silicon channel, gate metal or fixed charge, and the layer was put at the interface by hand. The potentials have no explicit long-range electrostatics. PET-MAD's energies favour large dipoles more than r²SCAN's do, so it probably exaggerates differences between layers. The slab's free faces can set its gap. The melt's height is fixed by an assumed volume for each oxide, which the added thickness mostly repeats.", "note": "This is one small glass. Its step scatters from glass to glass by 0.6 to 1.2 V, depending on the layer, so only the mean of many is a prediction. A state's shares are as our DFT code divides it among the atoms, and another division would give other shares.", "caution": "Some of these results are doubtful; see the notes after them.", "zero_of_the_shifts": "The blank only adds HfO₂ to HfO₂, which should shift nothing, yet its vacuum step lies 0.26 ± 0.05 V from that of the stack with no layer, for an unknown cause. So the zero of these shifts is unsure by about that much, and those from the blank were mostly more negative than the measured ones.", "threshold_shift_of_all_cells_V": {"mean": -0.619, "standard_error": 0.078, "cells": 128, "mean_from_the_stack_with_no_layer": -0.355}, "r2SCAN": {"vacuum_step_hafnia_less_silica_eV": 0.751, "slab_gap_eV": 2.878, "highest_filled_state_shares": {"Si": 0.0, "O": 0.95, "Hf": 0.03, "Pm": 0.02, "Mg": 0.0}, "lowest_empty_state_shares": {"Si": 0.31, "O": 0.67, "Hf": 0.0, "Pm": 0.01, "Mg": 0.01}, "threshold_shift_V": -2.726, "largest_force_left_eV_per_angstrom": 0.078, "dopants": {"Mg": {"effective_coordination_number": 4.62, "oxygen_bond_angstrom": 2.099, "share_of_its_oxygens_on_Si": 1.0, "share_of_its_oxygens_on_Hf": 0.0}, "Pm": {"effective_coordination_number": 5.56, "oxygen_bond_angstrom": 2.373, "share_of_its_oxygens_on_Si": 0.48, "share_of_its_oxygens_on_Hf": 0.63}}, "Si_O_Si_bridges": 40, "oxygens_on_one_Si": 17, "O_O_bonds": 0}, "structure_from_the_learned_potentials": {"cell_angstrom": [10.5, 10.5, 29.0], "elements": "Si Si O O O Si O Si Si O O Si O O Si O O O O O O Si O O Si Si Si Si O O O Si O O O O Si O Si O O O O O Si O O O Si O O Si O Si O O Si O O O Si O Si O O O O O Si O Si O O O O Hf O Hf O Hf O O Hf O Hf Hf O O Hf O O O Hf O Hf O Hf O O O Hf O Hf O Hf Hf O Hf O O O O O O O O O O O O Hf O O O O Hf Hf O O Hf O O O Hf Hf Hf O Hf O O Hf O O O O Pm O Pm Pm O O O Pm Mg O O O O O O Pm Pm Mg", "tags": "0110110001000111101101101011110110011101111111001001001110100000110001002121111122221222211212122111112211122121112121212212121212222122211122111111111111111111111", "positions_angstrom": [[5.265, 9.789, 6.183], [7.444, 5.834, 9.177], [1.938, 4.831, 13.062], [4.364, 3.748, 6.588], [8.586, 5.494, 10.362], [0.338, 5.042, 12.84], [2.082, 4.79, 7.238], [4.171, 7.804, 8.196], [0.012, 1.104, 6.91], [5.315, 6.682, 12.143], [4.382, 6.175, 7.915], [0.307, 8.926, 5.918], [2.952, 1.602, 7.393], [3.487, 2.568, 14.799], [6.223, 7.801, 12.965], [8.118, 2.691, 12.805], [3.568, 2.388, 12.028], [5.263, 8.869, 7.56], [8.995, 2.866, 10.297], [7.352, 8.328, 11.905], [6.665, 4.502, 8.708], [4.721, 6.359, 10.627], [1.851, 2.992, 9.152], [0.81, 10.486, 6.021], [3.544, 1.444, 16.017], [8.231, 9.89, 6.155], [3.281, 5.8, 13.015], [7.266, 2.475, 14.209], [4.039, 4.528, 18.159], [1.988, 1.408, 16.472], [0.596, 0.721, 8.408], [7.869, 2.197, 11.302], [10.258, 6.531, 12.788], [3.448, 6.298, 5.547], [4.139, 8.991, 5.257], [9.869, 3.049, 16.405], [3.594, 0.712, 11.468], [6.46, 2.902, 10.843], [2.056, 1.378, 8.726], [3.19, 5.983, 11.348], [9.121, 8.262, 9.741], [2.96, 10.353, 12.64], [6.279, 6.706, 9.851], [7.141, 9.831, 18.105], [9.689, 4.28, 10.171], [4.45, 2.027, 17.253], [1.498, 8.148, 5.127], [10.365, 4.466, 8.714], [10.182, 4.413, 15.547], [6.758, 9.815, 5.496], [2.825, 8.132, 7.338], [5.729, 3.548, 9.597], [8.307, 6.558, 8.007], [2.994, 7.885, 5.73], [4.14, 7.781, 9.803], [2.651, 0.772, 10.072], [4.325, 2.931, 13.478], [8.932, 0.849, 6.547], [0.368, 4.407, 11.278], [9.318, 9.075, 5.229], [3.603, 5.219, 6.808], [0.397, 2.699, 6.799], [4.455, 2.186, 7.194], [5.073, 0.924, 6.357], [4.589, 4.604, 10.132], [10.113, 4.09, 13.918], [5.297, 2.321, 8.593], [10.45, 8.149, 7.336], [1.056, 3.74, 7.908], [7.088, 3.741, 15.156], [9.045, 8.014, 8.166], [8.076, 9.159, 7.588], [2.057, 5.646, 23.813], [5.639, 8.033, 16.453], [9.053, 5.646, 23.81], [8.969, 3.534, 18.291], [1.162, 4.997, 15.841], [3.773, 5.836, 19.726], [4.121, 0.057, 15.412], [7.149, 0.534, 19.7], [9.046, 2.836, 23.869], [2.052, 0.395, 23.819], [0.304, 1.687, 23.447], [0.308, 0.434, 21.864], [0.505, 0.587, 19.742], [9.059, 9.525, 22.35], [9.058, 0.397, 23.821], [0.303, 3.16, 22.061], [3.805, 6.935, 23.445], [5.221, 8.921, 13.559], [3.875, 9.765, 18.237], [5.554, 8.085, 23.873], [7.355, 5.968, 19.765], [5.55, 0.395, 23.806], [3.042, 9.167, 14.329], [7.313, 0.428, 21.863], [2.056, 4.273, 22.342], [8.878, 4.489, 20.192], [9.092, 7.152, 19.986], [2.066, 4.592, 20.172], [5.601, 3.252, 18.544], [5.589, 6.979, 19.943], [9.05, 4.271, 22.344], [7.291, 5.682, 21.863], [2.185, 8.467, 18.259], [3.767, 0.531, 19.754], [2.292, 8.4, 16.257], [5.548, 4.275, 22.346], [2.057, 2.838, 23.87], [9.149, 5.622, 15.9], [2.055, 8.088, 23.871], [9.096, 8.973, 16.288], [2.218, 1.717, 19.444], [5.592, 9.725, 20.214], [7.309, 8.406, 22.061], [0.375, 9.994, 18.087], [5.55, 5.643, 23.824], [9.022, 10.01, 20.052], [3.793, 0.426, 21.858], [0.07, 4.788, 18.296], [5.556, 9.517, 22.342], [5.547, 2.836, 23.87], [2.093, 9.731, 20.204], [3.806, 8.402, 22.053], [7.14, 4.642, 18.123], [3.8, 1.686, 23.439], [0.333, 6.06, 19.769], [3.802, 3.15, 22.045], [5.583, 4.452, 20.231], [7.304, 6.935, 23.447], [0.308, 8.406, 22.05], [0.309, 5.683, 21.858], [7.297, 3.156, 22.051], [9.053, 8.596, 18.339], [0.308, 6.939, 23.441], [2.056, 9.524, 22.344], [3.809, 5.679, 21.862], [5.499, 8.358, 18.407], [5.735, 2.158, 13.591], [2.042, 7.098, 19.872], [7.3, 1.689, 23.441], [9.06, 8.086, 23.873], [3.797, 7.205, 18.209], [7.433, 2.12, 18.467], [7.914, 1.157, 14.918], [1.929, 3.514, 17.78], [7.445, 7.266, 18.136], [6.821, 5.904, 15.974], [10.375, 0.509, 15.791], [0.278, 7.453, 18.023], [3.04, 7.121, 13.869], [4.362, 4.576, 13.367], [6.613, 9.715, 15.424], [2.634, 4.006, 11.023], [5.384, 1.752, 19.879], [7.121, 7.266, 14.179], [5.012, 0.268, 10.919], [1.027, 9.563, 14.41], [7.951, 0.652, 11.008], [10.086, 2.125, 19.026], [0.344, 7.396, 15.457], [6.718, 9.607, 10.101], [9.035, 7.382, 11.5]]}, "structure_after_r2SCAN": {"cell_angstrom": [10.5, 10.5, 29.0], "elements": "Si Si O O O Si O Si Si O O Si O O Si O O O O O O Si O O Si Si Si Si O O O Si O O O O Si O Si O O O O O Si O O O Si O O Si O Si O O Si O O O Si O Si O O O O O Si O Si O O O O Hf O Hf O Hf O O Hf O Hf Hf O O Hf O O O Hf O Hf O Hf O O O Hf O Hf O Hf Hf O Hf O O O O O O O O O O O O Hf O O O O Hf Hf O O Hf O O O Hf Hf Hf O Hf O O Hf O O O O Pm O Pm Pm O O O Pm Mg O O O O O O Pm Pm Mg", "tags": "0110110001000111101101101011110110011101111111001001001110100000110001002121111122221222211212122111112211122121112121212212121212222122211122111111111111111111111", "positions_angstrom": [[5.265, 9.789, 6.183], [7.439, 5.838, 9.176], [1.971, 4.726, 12.992], [4.364, 3.748, 6.588], [8.573, 5.498, 10.36], [0.385, 5.042, 12.79], [2.082, 4.79, 7.238], [4.171, 7.804, 8.196], [0.012, 1.104, 6.91], [5.353, 6.611, 12.093], [4.382, 6.175, 7.915], [0.307, 8.926, 5.918], [2.952, 1.602, 7.393], [3.436, 2.46, 14.664], [6.24, 7.757, 12.898], [8.126, 2.413, 12.784], [3.582, 2.283, 11.928], [5.263, 8.869, 7.56], [9.034, 2.869, 10.321], [7.36, 8.302, 11.834], [6.665, 4.502, 8.708], [4.714, 6.335, 10.596], [1.856, 2.987, 9.147], [0.81, 10.486, 6.021], [3.38, 1.311, 15.852], [8.231, 9.89, 6.155], [3.308, 5.704, 12.963], [7.208, 2.286, 14.159], [3.792, 4.299, 17.964], [1.804, 1.319, 16.245], [0.596, 0.721, 8.408], [7.886, 2.112, 11.232], [10.357, 6.56, 12.813], [3.448, 6.298, 5.547], [4.139, 8.991, 5.257], [9.77, 2.924, 16.132], [3.605, 0.602, 11.405], [6.497, 2.902, 10.837], [2.056, 1.378, 8.726], [3.192, 5.951, 11.303], [9.124, 8.258, 9.734], [2.921, 10.228, 12.534], [6.26, 6.733, 9.79], [6.923, 9.655, 17.829], [9.684, 4.295, 10.167], [4.242, 1.829, 17.132], [1.498, 8.148, 5.127], [10.365, 4.466, 8.714], [10.095, 4.336, 15.365], [6.758, 9.815, 5.496], [2.825, 8.132, 7.338], [5.746, 3.535, 9.6], [8.307, 6.558, 8.007], [2.994, 7.885, 5.73], [4.122, 7.771, 9.796], [2.667, 0.706, 10.013], [4.319, 2.812, 13.379], [8.932, 0.849, 6.547], [0.398, 4.496, 11.207], [9.318, 9.075, 5.229], [3.603, 5.219, 6.808], [0.397, 2.699, 6.799], [4.455, 2.186, 7.194], [5.073, 0.924, 6.357], [4.596, 4.584, 10.107], [10.039, 4.052, 13.723], [5.297, 2.321, 8.593], [10.45, 8.149, 7.336], [1.056, 3.74, 7.908], [7.007, 3.597, 15.045], [9.045, 8.014, 8.166], [8.076, 9.159, 7.588], [1.858, 5.433, 23.559], [5.47, 7.769, 16.227], [8.854, 5.433, 23.556], [8.787, 3.349, 18.009], [1.044, 4.972, 15.652], [3.57, 5.631, 19.486], [3.979, -0.08, 15.292], [6.939, 0.336, 19.456], [8.847, 2.624, 23.615], [1.853, 0.182, 23.565], [0.105, 1.474, 23.193], [0.109, 0.221, 21.61], [0.322, 0.419, 19.496], [8.86, 9.312, 22.096], [8.859, 0.184, 23.567], [0.104, 2.947, 21.807], [3.606, 6.723, 23.191], [5.259, 8.882, 13.482], [3.687, 9.564, 18.011], [5.355, 7.873, 23.618], [7.171, 5.776, 19.523], [5.351, 0.182, 23.552], [2.911, 9.045, 14.25], [7.114, 0.216, 21.609], [1.857, 4.06, 22.088], [8.692, 4.281, 19.915], [8.901, 6.973, 19.768], [1.849, 4.379, 19.913], [5.417, 3.076, 18.326], [5.409, 6.777, 19.679], [8.851, 4.058, 22.09], [7.092, 5.469, 21.609], [1.995, 8.28, 18.079], [3.594, 0.351, 19.507], [2.129, 8.232, 16.082], [5.349, 4.062, 22.092], [1.858, 2.625, 23.616], [9.032, 5.525, 15.711], [1.856, 7.875, 23.617], [8.925, 8.826, 16.068], [2.033, 1.531, 19.216], [5.398, 9.527, 19.961], [7.11, 8.193, 21.806], [0.211, 9.832, 17.828], [5.351, 5.431, 23.57], [8.831, 9.829, 19.78], [3.594, 0.214, 21.604], [-0.103, 4.597, 18.043], [5.356, 9.304, 22.088], [5.348, 2.623, 23.616], [1.893, 9.544, 19.944], [3.607, 8.189, 21.798], [6.942, 4.476, 17.852], [3.601, 1.473, 23.185], [0.136, 5.855, 19.53], [3.603, 2.937, 21.791], [5.401, 4.266, 19.985], [7.105, 6.722, 23.193], [0.109, 8.193, 21.796], [0.11, 5.47, 21.604], [7.098, 2.943, 21.797], [8.876, 8.408, 18.134], [0.109, 6.726, 23.187], [1.857, 9.311, 22.09], [3.61, 5.466, 21.607], [5.285, 8.149, 18.153], [5.702, 2.0, 13.486], [1.838, 6.897, 19.666], [7.101, 1.476, 23.187], [8.861, 7.873, 23.619], [3.589, 7.006, 17.993], [7.266, 1.953, 18.287], [7.811, 0.969, 14.911], [1.722, 3.297, 17.66], [7.299, 7.075, 17.879], [6.794, 5.773, 15.804], [10.233, 0.365, 15.683], [0.084, 7.28, 17.797], [3.076, 7.025, 13.792], [4.388, 4.462, 13.254], [6.631, 9.462, 15.34], [2.635, 3.949, 11.009], [5.207, 1.565, 19.664], [7.168, 7.221, 14.093], [5.015, 0.151, 10.832], [0.885, 9.459, 14.299], [7.942, 0.62, 10.725], [9.958, 1.934, 18.659], [0.182, 7.316, 15.332], [6.71, 9.504, 10.082], [9.109, 7.443, 11.533]]}, "notes_on_the_results": {"known_limit": "Where our DFT code holds a lanthanide's 4f shell in the core, it uses pslibrary's PAW files with an added f projector. That projector was set by agreement with VASP, so a repeat in VASP isn't wholly independent. "}, "run_times": ["melt and quench of 2 cells with the learned potential PET-MAD, 64 runs (163 atoms): 2,687 to 6,973 s each on 4 vCPUs (AMD EPYC, Intel Xeon).", "r²SCAN relaxation in our DFT code, 128 runs (163 atoms): 160 to 1,145 s each on 16 vCPUs (AMD EPYC, Intel Xeon).", "HSE06 single point in our DFT code, 4 runs (163 atoms): 549 to 961 s each on 16 vCPUs (AMD EPYC, Intel Xeon)."]}